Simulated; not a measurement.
{"formula": "CoPdTe6", "space_group": "P-1", "property": "Bader charges", "method": {"name": "r²SCAN, with Bader's analysis of the density", "program": "our DFT code", "known_error": "In our tests on over 100 crystals, our DFT code's and VASP's mean charges of an element differed by 0.01 e in the median, and by about 0.3 e at most, in perchlorates, where our DFT code's match a calculation with all the electrons."}, "notes": ["A Bader charge is not an oxidation state: in a salt it's usually smaller, and in an alloy it also counts how the atoms share the space.", "Our own script averages the atoms' charges, and gives any maximum of the density on a bond between two like atoms of a non-metal or metalloid to those atoms.", "Electrons between the atoms, as in an electride, count as an atom's unless the density has a maximum there.", "The values leave out spin–orbit coupling."], "structure": {"cell": {"a": 6.438, "b": 6.527, "c": 6.616, "alpha": 61.23, "beta": 60.93, "gamma": 86.94}, "sites": [["Co", "1a", 0, 0, 0], ["Pd", "1e", 0.5, 0.5, 0], ["Te", "2i", 0.1937, 0.4149, 0.8577], ["Te", "2i", 0.2741, 0.7955, 0.1719], ["Te", "2i", 0.283, 0.0824, 0.5125]], "relaxed_in": "r²SCAN", "starting_structure": "a calculated one from the Alexandria database"}, "values": {"mean_charges_e": {"Co": 0.13, "Pd": -0.15, "Te": 0.0}, "mean_basin_volumes_Å3": {"Co": 12.3, "Pd": 18.8, "Te": 29.3}}, "ground_state": {"method": "r²SCAN", "program": "our DFT code", "energy_above_hull_meV_per_atom": 92, "magnetic_order": "none"}, "notes_on_the_results": {"notes": ["The remaining notes are on the crystal's structure and ground state.", "The crystal's relaxation began in space group R-3 with 8 atoms in the primitive cell, and didn't keep that symmetry."]}, "run_times": {"this_property": ["Our DFT code, r²SCAN single point with Bader charges (8 atoms, 504 k-points): 4.5 min on 4 vCPUs (Intel Xeon)."]}}